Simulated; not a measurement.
{"formula": "ThFe4P12", "space_group": "Im-3", "property": "Seebeck coefficient against doping and temperature", "of": {"carriers": "electrons"}, "method": {"name": "Boltzmann equation at a constant relaxation time, on r²SCAN's bands with spin–orbit coupling", "program": "The DFT code and BoltzTraP2 26.3.1", "known_error": "In our tests on 18 doped crystals with gaps under 1 eV in r²SCAN, it missed 76 measured coefficients by 24 μV/K in the median, and nine in ten by under 100."}, "notes": ["BoltzTraP2 interpolated the bands from 147 k-points that symmetry leaves distinct, and misses further points near the edges by about 2 meV.", "Each mass is that of one parabolic band with as many electrons and the same conductivity or Seebeck coefficient. Those are of the electrons alone, and count the undoped crystal's own among them.", "While one sign of carrier conducts, the coefficient depends on how the relaxation time changes with energy, and not on its length. The second set of values has scattering in proportion to the density of states, which in doped crystals missed measurements by more, nearly always falling short, and sometimes had the wrong sign.", "Doping only moves the Fermi level in the static crystal's bands, which is crude at 10²¹ per cm³. Phonon drag and polarons are left out, and whether the crystal can be so doped or so heated isn't calculated."], "caution": "Some of these results are doubtful; see the notes after them.", "structure": {"cell": {"a": 7.781}, "sites": [["Th", "2a", 0, 0, 0], ["Fe", "8c", 0.25, 0.25, 0.25], ["P", "24g", 0, 0.1517, 0.3516]], "relaxed_in": "r²SCAN", "starting_structure": "a measured one from the Crystallography Open Database"}, "values": {"net_doping_per_cm3": [1e+18, 1e+19, 1e+20, 1e+21], "seebeck_coefficient_microvolt_per_K": {"300 K": [-692, -494, -300, -124], "600 K": [-750, -574, -376, -183], "900 K": [92, -524, -412, -216]}, "seebeck_coefficient_with_scattering_by_density_of_states_microvolt_per_K": {"300 K": [-624, -427, -240, -91], "600 K": [-87, -518, -332, -148], "900 K": [424, 304, -340, -184]}, "conductivity_over_relaxation_time_1e18_per_ohm_m_s": {"300 K": [0.018, 0.18, 1.8, 18], "600 K": [0.018, 0.17, 1.7, 17], "900 K": [0.09, 0.17, 1.6, 15]}, "undoped_seebeck_coefficient_microvolt_per_K": {"600 K": 372, "900 K": 239}, "undoped_seebeck_coefficient_with_scattering_by_density_of_states_microvolt_per_K": {"600 K": 619, "900 K": 400}, "undoped_conductivity_over_relaxation_time_1e18_per_ohm_m_s": {"600 K": 0.0051, "900 K": 0.11}, "undoped_carriers_of_each_sign_per_cm3": {"600 K": 5.4e+16, "900 K": 1.3e+18}, "fermi_level_above_the_conduction_band_bottom_eV": {"300 K": [-0.14, -0.08, -0.01, 0.07], "600 K": [-0.34, -0.22, -0.09, 0.05], "900 K": [-0.5, -0.37, -0.2, 0.0]}, "conductivity_mass_in_electron_masses": {"300 K": [1.5, 1.5, 1.5, 1.5], "600 K": [1.6, 1.6, 1.6, 1.7], "900 K": [1.8, 1.8, 1.8, 1.9]}, "seebeck_mass_in_electron_masses": {"300 K": [4.7, 4.7, 4.7, 4.7], "600 K": [4.3, 4.3, 4.3, 4.1], "900 K": [3.9, 3.9, 3.8, 3.7]}, "highest_power_factor_over_relaxation_time_1e10_W_per_m_K2_s": {"300 K": 29, "600 K": 56, "900 K": 70}, "doping_at_that_power_factor_per_cm3": {"300 K": 8e+20, "600 K": 1e+21, "900 K": 1e+21}, "seebeck_coefficient_at_that_power_factor_microvolt_per_K": {"300 K": -140, "600 K": -183, "900 K": -216}, "gap_of_these_bands_eV": 0.77}, "ground_state": {"method": "r²SCAN", "program": "dft", "energy_above_hull_meV_per_atom": 0, "magnetic_order": "none"}, "notes_on_the_results": {"notes": ["The undoped crystal's own electrons and holes change the coefficient by 10 μV/K or more up to 10¹⁸ per cm³ at 600 K and up to 10¹⁹ at 900 K, and the second set's often at heavier doping and lower temperature too. Those values, of which some even have their sign reversed, hang on the gap, and on giving electrons and holes the same relaxation time. r²SCAN usually makes a gap too narrow. HSE06 gives these bands a gap of 1.05 eV.", "The bands have a gap of 0.77 eV, against a gap of 0.78 eV without spin–orbit coupling. r²SCAN puts empty f bands too low and filled ones too high, so these results would be unreliable if the narrow f bands of Th lay near a band edge, which this calculation doesn't tell.", "Within 0.3 eV of their bottom, the conduction bands have minima at Γ (one valley, shared by 2 bands), at P (2 valleys, 0.23 eV higher) and at a point near k = (0.54, 0, 0.43) (12 valleys, 0.24 eV higher). Here k is in the reciprocal axes of the conventional cell. Valleys with a barrier of under 15 meV between them count as one.", "The undoped values hang on the gap, and the coefficient above all on the assumption that electrons and holes have the same relaxation time. At 600 K they hold only for a perfect crystal, since a real one's defects can outnumber so few carriers. At 300 K the gap is too wide for the sums to give them.", "The highest power factor is sought among the dopings of 10¹⁷ to 10²¹ per cm³ that give the coefficient the carriers' own sign, and leave the Fermi level within 0.5 eV of the gap. At 600 and 900 K it is still rising at one of those limits.", "The remaining notes are on the crystal's structure and ground state.", "At its size, the gap in r²SCAN is typically 20 to 40% too narrow, by our tests, and can be under half the real one."]}, "run_times": {"this_property": ["r²SCAN+SOC single point with band energies, 3 runs (17 atoms, 5×5×5 k-mesh): from 11 s (bands at 18 k-points) to 32 s (bands at 93 k-points) on 16 vCPUs (Intel Xeon), summing to 74 s.", "BoltzTraP2, band interpolation and Boltzmann transport (17 atoms, 18 bands, 147 irreducible k-points): 6 s on 4 vCPUs (AMD EPYC).", "BoltzTraP2, band interpolation and search for valleys (17 atoms, 18 bands, 147 irreducible k-points): 2 s on 4 vCPUs (AMD EPYC).", "Together these used 20 vCPU-minutes."]}}